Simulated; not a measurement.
{"step": "HCl* + O* → OH* + Cl*", "face": "NiAl(110)", "about": "Part of a network of reactions for the thermal atomic layer deposition of NiAl on itself. The slab was cut from the crystal at rev-vdW-DF2's lattice (a = 2.881 Å), and is 6.2 Å thick, with its lowest 50% of atoms held and Al and Ni outermost. In rev-vdW-DF2 it had the lowest surface energy of 8 endings of 5 low-index faces that aren't polar, each in its smallest cell, at chemical potentials midway between those of the film's equilibria with its two neighbouring solids. In rev-vdW-DF2's tests of this slab with Cl, CO and an adatom, a finer k-mesh than the energies' moved an energy of adsorption by up to 0.02 eV (1.2%), a wider cell (where the site was the same) by 0.01 eV (1.1%), and more held layers by 0.04 eV (2.9%), where the percentages are of those energies' mean size.", "method": "Plane-wave PAW DFT in our DFT code. rev-vdW-DF2 made the structures and vibrations, from starts that learned potentials proposed, and r²SCAN+rVV10, optB88-vdW and RPBE are single points on those structures. optB88-vdW is close kin to rev-vdW-DF2, so their agreement shows little, and RPBE has no dispersion, so it binds large fragments too weakly. A star marks what is adsorbed. Each fragment is alone in its cell on a clean face, where a film that grows is crowded and rough. Energies are electronic, with no zero-point energy unless they say so. The slab is Al32Ni32, with its lowest 32 atoms held, in a cell of 0.94 nm² by 22.5 Å, with a dipole correction. Its k-mesh is 2×2 shifted for structures and 3×3 for energies, which are extrapolated from a Gaussian smearing of 0.2 eV. Each energy had a search for lower electronic states. rev-vdW-DF2's also tested for a magnet, and the other methods have spin only where it found one. Wavenumbers are with the slab held still, so by the reduced mass the stretch of a bond to one of its atoms is too low, by up to about half where that atom is much the lighter. Reactants and products are each at their lowest found, and apart, from runs that aren't among those timed here. Atoms count as bonded within 1.22 times the sum of their covalent radii plus 0.1 Å, and hollows of different stacking aren't told apart.", "search": "The learned potential PET-MAD began 18 scans and 40 guesses with the bonds half made, and refined the lowest, which it also tried at 24 other places. Another learned potential climbed from 32 copies of the lowest tops. DFT tried 3 of the lowest paths, and a lower one may exist. Moves between sites and conformers are taken to be faster than the step. One calculator jumped between all these structures, which is the likely cause of any warning on its trajectory's energy.", "known_errors": ["Against 15 barriers of small molecules on Ru, Rh, Ir and NiAl, derived from measurements (three are those of functionals that match molecular beams, one of them RPBE), the mean absolute error was 0.41 eV (46% of the mean size) in rev-vdW-DF2, 0.50 (55%) in r²SCAN+rVV10, 0.35 (39%) in optB88-vdW and 0.16 (18%) in RPBE. On average rev-vdW-DF2 put the 7 from the gas 0.56 eV (77%) too low, the 5 splittings on the surface 0.29 eV (31%) too low and the 3 recombinations 0.28 eV (22%) too high. In rev-vdW-DF2, 29 differences between them of over 0.2 eV (0.87 on average) were 58% off, and 86% had the right sign. So rev-vdW-DF2 missed our pass mark (0.2 eV and 25%, with differences under 50% off and 85% right in sign). RPBE met it. Trends between faces are barely tested. No measured case had a halogen, a precursor or a large ligand, or was on Mo or a silicide.", "A random 162 steps were searched again on PET-MAD alone, about three times as hard and from another seed. In rev-vdW-DF2 its top was over 0.1 eV lower (about 14% of a typical barrier) in 24, and that much higher in 11. Only 10 of the lower ones were converged saddles that lead to the products, and those were at most 0.5 eV lower.", "As a test of the program alone, VASP made r²SCAN+rVV10 single points on the same structures for 1099 steps of smaller fragments without spin. Its barriers differed from our DFT code's by a mean 0.004 eV (0.6% of their mean size), and by at most 0.03."], "outcome": "The top is a saddle that was converged on DFT's forces, with a negative curvature along its mode. DFT relaxations from its two sides gave the structures before and after it. Those could stop at 0.05 eV/Å, so either may be a shelf and no true minimum.", "top_above_the_reactants_eV": {"rev-vdW-DF2": -0.09, "r²SCAN+rVV10": -0.13, "optB88-vdW": -0.05, "RPBE": 0.11, "range": "0.24 eV, of values near zero (0.08 eV without RPBE)"}, "reaction_energy_eV": {"rev-vdW-DF2": -0.74, "r²SCAN+rVV10": -0.92, "optB88-vdW": -0.67, "RPBE": -0.48, "range": "0.44 eV, 63% of their mean size (0.25 eV without RPBE)", "signs": "agree"}, "rates": {"about": "By transition-state theory, at kT/h over the highest in free energy of the top and the two sides, with no tunnelling, diffusion or count of equivalent paths. Where two fragments meet, a constant is per site, and is to be multiplied by both coverages. The adsorbate's atoms vibrate harmonically on a rigid slab, with imaginary modes and those under 50 cm⁻¹ raised to that, which understates the entropy of what is loosely bound.", "°C": [200, 300, 400], "forward": {"rev-vdW-DF2_zero_point_change_to_the_top_eV": 0.0, "rev-vdW-DF2_prefactor_over_the_top_at_300_°C_per_s": "3.4e+11", "log10_rate_constant_per_s": {"rev-vdW-DF2": [12.5, 12.3, 12.1], "r²SCAN+rVV10": [13.0, 12.7, 12.5], "optB88-vdW": [12.1, 12.0, 11.9], "RPBE": [10.4, 10.5, 10.6], "range": [2.6, 2.2, 1.9], "range_without_RPBE": [0.9, 0.7, 0.6]}}, "backward": {"rev-vdW-DF2_zero_point_change_to_the_top_eV": -0.09, "rev-vdW-DF2_prefactor_over_the_top_at_300_°C_per_s": "1.5e+12", "log10_rate_constant_per_s": {"rev-vdW-DF2": [6.2, 7.2, 7.9], "r²SCAN+rVV10": [4.8, 6.1, 6.9], "optB88-vdW": [6.6, 7.6, 8.2], "RPBE": [6.9, 7.8, 8.4], "range": [2.1, 1.7, 1.5], "range_without_RPBE": [1.8, 1.5, 1.3]}}}, "in_rev-vdW-DF2": {"apart": {"HCl*": "no bond to the slab", "O*": "O to 2 Al and 1 Ni", "Cl*": "Cl to 1 Al and 2 Ni", "OH*": "O to 2 Al"}, "along_the_path": {"before": {"eV_against_the_top_on_the_structures_mesh": -0.04, "parting_Cl1–H2_Å": 1.33, "forming_H2–O3_Å": 1.75, "bonded": "O to 2 Al and 1 Ni"}, "top": {"eV_against_the_top_on_the_structures_mesh": 0.0, "parting_Cl1–H2_Å": 1.41, "forming_H2–O3_Å": 1.49, "bonded": "O to 2 Al and 1 Ni"}, "after": {"eV_against_the_top_on_the_structures_mesh": -0.81, "parting_Cl1–H2_Å": 2.81, "forming_H2–O3_Å": 0.98, "bonded": "Cl to 1 Al and 1 Ni; O to 2 Al"}}, "at_the_top": {"bonds_to_the_slab_Å": {"O3–Al(s)": [1.85, 1.87], "O3–Ni(s)": [2.03]}, "own_bonds_Å": {"Cl1–H2": 1.41}, "bader_charge_e": -1.55, "bader_charges_e": {"Cl1": -0.47, "H2": 0.43, "O3": -1.51}, "work_function_eV": {"clean": 4.89, "with_it": 5.1}, "d_band_centre_of_the_bonded_atoms_when_clean_eV": -1.53, "largest_move_of_a_slab_atom_Å": 0.18, "wavenumbers_cm-1": "91i 35 89 287 343 436 781 844 1466", "structure_Å": "Cl1 0.00 0.00 2.62; H2 -0.13 -1.29 2.08; O3 -0.05 -2.37 1.07; Al(s) 1.29 -1.68 0.00; Al(s) -0.39 -3.95 0.12; Ni(s) -1.40 -1.55 -0.20"}}, "notes": ["In rev-vdW-DF2, r²SCAN+rVV10, optB88-vdW the top lies below the reactants or the products, so the barrier is only the rise to the higher of those."], "notes_on_the_results": {"doubts": ["The minimum just before the top, with the reactants side by side, lies 0.12 eV below them apart, so the barrier from there is that much higher."]}, "run_times": ["a search for a fragment's poses with the learned potential PET-MAD (66 atoms): 131 s on 16 vCPUs (AMD EPYC).", "a search for a step's saddles with the learned potential PET-MAD (67 atoms): 1,232 s on 16 vCPUs (AMD EPYC).", "rev-vdW-DF2 search for a saddle and its ends in our DFT code, with the learned potential PET-MAD choosing the steps, 2 runs (67 atoms): 327 to 403 s each on 16 vCPUs (AMD EPYC).", "rev-vdW-DF2 relaxation of a slab in our DFT code (64 atoms): 23 s on 16 vCPUs (AMD EPYC).", "rev-vdW-DF2 single point on a slab in our DFT code, with a search for lower electronic states, 3 runs (64 to 67 atoms): 11 to 218 s each on 16 vCPUs (AMD EPYC).", "r²SCAN+rVV10 single point on a slab in our DFT code, with a search for lower electronic states, 2 runs (64 to 67 atoms): 71 to 96 s each on 16 vCPUs (AMD EPYC).", "optB88-vdW single point on a slab in our DFT code, with a search for lower electronic states, 2 runs (64 to 67 atoms): 18 to 34 s each on 16 vCPUs (AMD EPYC).", "RPBE single point on a slab in our DFT code, with a search for lower electronic states, 2 runs (64 to 67 atoms): 17 to 26 s each on 16 vCPUs (AMD EPYC).", "searches for saddles and their ends with a learned potential, and not DFT (67 atoms): 23 s on one shared H100.", "rev-vdW-DF2 force constants of an adsorbate by finite differences in our DFT code (67 atoms): 173 s on 16 vCPUs (AMD EPYC)."]}